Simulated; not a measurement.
{"formula": "CaMg5In6", "space_group": "Immm", "property": "electric field gradients and quadrupole couplings", "method": {"name": "r²SCAN", "program": "dft", "known_error": "In our tests on 74 crystals, 83 quadrupole couplings of various elements lay typically 10% from the measured ones, and within 25% four times in five, though small ones can be far off."}, "notes": ["The gradients are for atoms at rest. Vzz is the tensor's principal value of largest size. A coupling is the size of eQVzz/h, for the isotope's tabulated quadrupole moment Q (Stone, IAEA, INDC(NDS)-0833, 2021). A site's number counts its element's sites in the structure's order.", "Spin–orbit coupling is left out, which can move the gradients at and beside In. In our tests it moved some heavy elements' by next to nothing, and Bi's in Bi₂Se₃ by over half."], "caution": "Some of these results are doubtful; see the notes after them.", "values": {"sites": {"Ca": {"Vzz_1e21_V_per_m2": 0.39, "asymmetry": 0.61, "isotope": "43Ca", "quadrupole_coupling_size_MHz": 0.385, "highest_NQR_line_MHz": 0.079}, "Mg1": {"Vzz_1e21_V_per_m2": -0.34, "asymmetry": 0.76, "isotope": "25Mg", "quadrupole_coupling_size_MHz": 1.65, "highest_NQR_line_MHz": 0.455}, "Mg2": {"Vzz_1e21_V_per_m2": -0.16, "asymmetry": 0.64, "isotope": "25Mg", "quadrupole_coupling_size_MHz": 0.746, "highest_NQR_line_MHz": 0.21}, "Mg3": {"Vzz_1e21_V_per_m2": -0.21, "asymmetry": 0.92, "isotope": "25Mg", "quadrupole_coupling_size_MHz": 1.01, "highest_NQR_line_MHz": 0.271}, "In1": {"Vzz_1e21_V_per_m2": -5.51, "asymmetry": 0.9, "Vzz_axis": "along b", "isotope": "115In", "quadrupole_coupling_size_MHz": 103, "highest_NQR_line_MHz": 16.0}, "In2": {"Vzz_1e21_V_per_m2": -6.14, "asymmetry": 0.01, "Vzz_axis": "at 22° to its shortest bond (to Mg)", "isotope": "115In", "quadrupole_coupling_size_MHz": 115, "highest_NQR_line_MHz": 19.1}}}, "structure": {"cell": {"a": 4.6, "b": 8.738, "c": 14.071}, "sites": [["Ca", "2a", 0, 0, 0], ["Mg", "2d", 0.5, 0, 0.5], ["Mg", "4i", 0, 0, 0.3302], ["Mg", "4j", 0.5, 0, 0.1729], ["In", "4h", 0, 0.2409, 0.5], ["In", "8l", 0, 0.2528, 0.1699]], "relaxed_in": "r²SCAN", "starting_structure": "a calculated one from the Alexandria database"}, "ground_state": {"method": "r²SCAN", "program": "dft", "energy_above_hull_meV_per_atom": 42, "magnetic_order": "none"}, "notes_on_the_results": {"notes": ["At In1, a coarser mesh of k-points changes the gradient by 7%.", "By Löwdin's projections, In1's p orbital along the axis of Vzz holds 1.03 electrons, and the two across it 0.78 each on average; In2's p orbital along the axis of Vzz holds 1.07 electrons, and the two across it 0.84 each on average. These counts move charge from anions to cations, so they compare only between sites with like neighbours, and to about 0.03 electron. In our tests such counts followed large changes of a gradient, but not always those of about 10%.", "At Ca, Mg1, Mg2 and Mg3, a coarser mesh of k-points may change the gradient by up to a quarter, or by 0.04 × 10²¹ V/m² where it is small.", "Where the asymmetry is near 1, Vzz's sign and axis say little.", "The remaining notes are on the crystal's structure and ground state.", "The crystal's relaxation began in space group C2/m with 12 atoms in the primitive cell, and ended within 0.03 Å of the higher symmetry of space group Immm."]}, "run_times": {"this_property": ["r²SCAN single point with electric field gradients, 2 runs (12 atoms): 12 s (324 k-points) and 21 s (675 k-points) on 16 vCPUs (AMD EPYC).", "r²SCAN single point (12 atoms, 324 k-points): 16 s on 16 vCPUs (AMD EPYC).", "Together these used 13 vCPU-minutes."]}}